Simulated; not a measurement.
{"formula": "Os", "space_group": "P6_3/mmc", "property": "phonon-limited electrical resistivity", "method": {"name": "Harmonic phonons and their coupling to the electrons by linear response in r²SCAN, without spin–orbit coupling, and then the Boltzmann equation, whose result our own script scales to the converged plasma energy", "program": "dft", "known_error": "In our tests it gave 0.8 to 1.4 times the measured resistivities of 15 elements, and over twice that of Cd."}, "notes": ["The mesh of phonons stands for a supercell 13 Å wide. The electrons' smearing of 0.4 eV, with which the phonons were calculated, can hide a weak charge-density wave. For the sums over the Fermi surface, the phonons and their coupling were interpolated onto a much denser mesh.", "The resistivity that is given without an axis is the inverse of the conductivity's mean over directions, the mean free path is a mean too, and the plasma energy a root mean square.", "Spin–orbit coupling is left out, which may matter with Os.", "In our tests on 20 superconductors, λ in r²SCAN was typically 1.5 times the value inferred from experiment."], "caution": "Some of these results are doubtful; see the notes after them.", "values": {"resistivity_300K_microohm_cm": 7.3, "resistivity_by_axis_300K_microohm_cm": {"a": 8.5, "c": 5.7}, "resistivity_rise_300K_percent_per_K": 0.37, "resistivity_77K_microohm_cm": 0.96, "resistivity_of_8nm_wire_along_best_of_three_axes_300K_microohm_cm": 8.6, "current_weighted_mean_free_path_300K_nm": 8.3, "drude_lifetime_300K_fs": 9.1, "electronic_thermal_conductivity_by_wiedemann_franz_300K_W_per_m_K": 100, "plasma_energy_eV": 8.6, "plasma_energy_by_axis_eV": {"a": 8.1, "c": 9.6}, "root_mean_square_fermi_speed_1e6_m_per_s": 0.83, "states_of_both_spins_at_fermi_level_per_eV_per_atom": 0.57, "electron_phonon_coupling_lambda": 0.44, "transport_electron_phonon_coupling": 0.49, "phonon_energy_below_which_half_of_the_transport_coupling_lies_meV": 20, "phonon_energy_below_which_half_of_the_resistivity_at_77K_lies_meV": 19}, "measured": ["The measured resistivity is 8.1 μΩ cm, at 273 K (quoted by Wikipedia).", "A measured resistivity includes scattering by defects, and in a magnet by spins.", "Measured: electron–phonon coupling constant 0.39 (empirical, from tunnelling, Tc and specific heat).", "Measured: electron–phonon coupling constant 0.382 (by McMillan's formula, from measured Tc and Debye temperature, Coulomb pseudopotential 0.122, McMillan equation).", "Measured: resistivity 9.5 μΩ cm (hexagonal close packed, 293 K).", "Measured: resistivity 9.5 μΩ cm (hcp, 273 K).", "Measured: resistivity 9.52 μΩ cm (293 K).", "Measured: resistivity 9.09 μΩ cm (273 K, electrical conductivity).", "Measured: resistivity 9.09 μΩ cm (hcp, 295 K).", "Measured: resistivity 9.5 μΩ cm (hexagonal, 298 K)."], "structure": {"cell": {"a": 2.738, "c": 4.316}, "sites": [["Os", "2c", "1/3", "2/3", 0.25]], "relaxed_in": "r²SCAN", "starting_structure": "a measured one from the Crystallography Open Database"}, "ground_state": {"method": "r²SCAN", "program": "dft", "energy_above_hull_meV_per_atom": 0, "magnetic_order": "none"}, "notes_on_the_results": {"notes": ["In μΩ cm, the resistivity is 1207 times the transport coupling, λ_tr, over the square of the plasma energy in eV, times 0.95 for how fully 300 K excites the phonons, and times 0.96 for the rest: the current favours the states that scatter least, and the bands change within kT of the Fermi level. The rise with temperature and the value at 77 K are by Ziman's formula, which at 77 K lay 10 to 80% above the full Boltzmann equation in our tests.", "The wire is a square one along c, the best of three directions at right angles, whose walls scatter every electron diffusely. Wires in other directions may differ: in our two tests on cubic metals, they gave up to 7% more in NiAl, and about twice as much in ReO₃.", "The mean free path isn't scaled to the converged plasma energy, and its convergence with the mesh for the Fermi surface wasn't checked. With an eighth of the points on the mesh for the Fermi surface, the resistivity comes out within 1%, and the wire's differs by 1%. The full mesh's density of states is within 3% of the converged one. The phonons' own mesh wasn't refined. The phonons were calculated directly at none of the wavevectors that would double the primitive cell, so an instability there could be missed."]}, "run_times": {"this_property": ["r²SCAN single point (2 atoms, 486 k-points): 3 s on 4 vCPUs (AMD EPYC).", "r²SCAN relaxation, 2 runs (2 atoms): 5 s (3,888 k-points, 5 steps) and 7 s (8,640 k-points, 4 steps) on 4 vCPUs (AMD EPYC).", "r²SCAN DFPT electron–phonon coupling with its ground state, Boltzmann resistivity and Eliashberg equations (2 atoms, 2,025 k-points, 75-point q-mesh, 38,400-point fine k- and q-mesh): 2.5 min on 16 vCPUs (AMD EPYC).", "Together these used 41 vCPU-minutes."]}}